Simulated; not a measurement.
{"series": "A free film of polar orthorhombic (Pca2₁) Hf0.5Zr0.5O2 with (010) faces, 8 layers of cations thick, bare", "what_changes": "the strain", "about": "These values are gathered from the members' own records, and the series may have further members that aren't given here. A pair of members is compared in the methods that have both. The methods disagree on it if two put it in opposite orders, each by more than any stated margin, and it's otherwise too close to tell if one is within that margin. Signs are counted likewise. A percentage is null where the mean size is within the margin. Agreement between methods doesn't show that they're right.", "quantities": [{"quantity": "the mean surface energy of its two faces, in J/m²", "methods_and_checks": ["Single points, in VASP unless another code is named, on r²SCAN+rVV10 structures that the learned potential PET-MAD searched, at 0 K with static nuclei. One-shot HSE06 is HSE06's energy and levels on r²SCAN+rVV10's orbitals, without self-consistency. r²SCAN+rVV10's bare surface energies, as means over Wulff shapes, against 17 measured on oxides, nearly all by calorimetry on powders: 28% off on average (our mark is 25%), and 7 are too large in size; the changes between them are 79% off (mark 50%), and 37 of 49 go the right way. This missed our marks. The measurements disagree too: monoclinic ZrO2 has 3.45 J/m² by its heat of solution (Radha et al., 2009), and 1.93 by that of adsorbing water (Drazin and Castro, 2015). r²SCAN+rVV10's shifts of the outer atoms, against 18 from diffraction on TiO2, Al2O3, MgO and ZnO: 64% off on average (our mark is 40%), and 12 are too large in size; 16 of 18 have the right sign. This missed our marks. A search with twice the effort, from another seed, found a lower form, by over 0.02 J/m², in 0 of 40 bare films that keep their phase. The largest gain was 0.00 J/m², or 0% of their mean surface energy. The records give the forms so found, but a film with no such start may have missed as much."], "members": [{"member": "at its crystal's own lattice", "note": "A film that we count as having left this phase is 0.12 J/m² lower in r²SCAN+rVV10. Any faces with which it leaves its phase are passed over, so its faces needn't be those that it has at other thicknesses.", "r²SCAN+rVV10": 2.202, "r²SCAN": 1.962, "PBEsol": 1.805, "LDA": 2.023, "one-shot HSE06": 1.833, "HSE06": 1.829}, {"member": "with its lattice free", "note": "It isn't the lowest form, as even at the crystal's own lattice a film that we count as having left this phase lies 0.11 J/m² lower in r²SCAN+rVV10.", "r²SCAN+rVV10": 2.19, "r²SCAN": 1.945, "PBEsol": 1.795, "LDA": 2.024, "one-shot HSE06": 1.818, "HSE06": 1.813}], "agreement": {"margin": 0.02, "all methods": {"on_each_member's_sign": {"agree": 2, "disagree": 0}, "on_each_pair's_order": {"agree": 0, "disagree": 0, "too_close_to_tell": 1}}, "r²SCAN against r²SCAN+rVV10": {"on_each_member's_sign": {"agree": 2, "disagree": 0}, "on_each_pair's_order": {"agree": 0, "disagree": 0, "too_close_to_tell": 1}, "mean_difference": -0.242, "mean_absolute_difference_as_percent_of_the_mean_size": 11.0, "mean_absolute_difference_in_changes_between_members_as_percent_of_their_mean_size": null}, "PBEsol against r²SCAN+rVV10": {"on_each_member's_sign": {"agree": 2, "disagree": 0}, "on_each_pair's_order": {"agree": 0, "disagree": 0, "too_close_to_tell": 1}, "mean_difference": -0.396, "mean_absolute_difference_as_percent_of_the_mean_size": 18.0, "mean_absolute_difference_in_changes_between_members_as_percent_of_their_mean_size": null}, "LDA against r²SCAN+rVV10": {"on_each_member's_sign": {"agree": 2, "disagree": 0}, "on_each_pair's_order": {"agree": 0, "disagree": 0, "too_close_to_tell": 1}, "mean_difference": -0.172, "mean_absolute_difference_as_percent_of_the_mean_size": 7.9, "mean_absolute_difference_in_changes_between_members_as_percent_of_their_mean_size": null}, "one-shot HSE06 against r²SCAN+rVV10": {"on_each_member's_sign": {"agree": 2, "disagree": 0}, "on_each_pair's_order": {"agree": 0, "disagree": 0, "too_close_to_tell": 1}, "mean_difference": -0.37, "mean_absolute_difference_as_percent_of_the_mean_size": 16.9, "mean_absolute_difference_in_changes_between_members_as_percent_of_their_mean_size": null}, "HSE06 against r²SCAN+rVV10": {"on_each_member's_sign": {"agree": 2, "disagree": 0}, "on_each_pair's_order": {"agree": 0, "disagree": 0, "too_close_to_tell": 1}, "mean_difference": -0.375, "mean_absolute_difference_as_percent_of_the_mean_size": 17.1, "mean_absolute_difference_in_changes_between_members_as_percent_of_their_mean_size": null}}}, {"quantity": "the film's energy over the compound's usual crystal, in meV per cation", "methods_and_checks": ["Single points, in VASP unless another code is named, on r²SCAN+rVV10 structures that the learned potential PET-MAD searched, at 0 K with static nuclei. One-shot HSE06 is HSE06's energy and levels on r²SCAN+rVV10's orbitals, without self-consistency. r²SCAN+rVV10's bare surface energies, as means over Wulff shapes, against 17 measured on oxides, nearly all by calorimetry on powders: 28% off on average (our mark is 25%), and 7 are too large in size; the changes between them are 79% off (mark 50%), and 37 of 49 go the right way. This missed our marks. The measurements disagree too: monoclinic ZrO2 has 3.45 J/m² by its heat of solution (Radha et al., 2009), and 1.93 by that of adsorbing water (Drazin and Castro, 2015). r²SCAN+rVV10's shifts of the outer atoms, against 18 from diffraction on TiO2, Al2O3, MgO and ZnO: 64% off on average (our mark is 40%), and 12 are too large in size; 16 of 18 have the right sign. This missed our marks. A search with twice the effort, from another seed, found a lower form, by over 0.02 J/m², in 0 of 40 bare films that keep their phase. The largest gain was 0.00 J/m², or 0% of their mean surface energy. The records give the forms so found, but a film with no such start may have missed as much."], "members": [{"member": "at its crystal's own lattice", "note": "A film that we count as having left this phase is 0.12 J/m² lower in r²SCAN+rVV10. Any faces with which it leaves its phase are passed over, so its faces needn't be those that it has at other thicknesses.", "r²SCAN+rVV10": 495.0, "r²SCAN": 461.2, "PBEsol": 429.3, "LDA": 462.6, "one-shot HSE06": 446.0, "HSE06": 445.4}, {"member": "with its lattice free", "note": "It isn't the lowest form, as even at the crystal's own lattice a film that we count as having left this phase lies 0.11 J/m² lower in r²SCAN+rVV10.", "r²SCAN+rVV10": 492.5, "r²SCAN": 457.7, "PBEsol": 427.2, "LDA": 462.7, "one-shot HSE06": 442.8, "HSE06": 442.3}], "agreement": {"margin": 3.0, "all methods": {"on_each_member's_sign": {"agree": 2, "disagree": 0}, "on_each_pair's_order": {"agree": 0, "disagree": 0, "too_close_to_tell": 1}}, "r²SCAN against r²SCAN+rVV10": {"on_each_member's_sign": {"agree": 2, "disagree": 0}, "on_each_pair's_order": {"agree": 0, "disagree": 0, "too_close_to_tell": 1}, "mean_difference": -34.3, "mean_absolute_difference_as_percent_of_the_mean_size": 6.9, "mean_absolute_difference_in_changes_between_members_as_percent_of_their_mean_size": null}, "PBEsol against r²SCAN+rVV10": {"on_each_member's_sign": {"agree": 2, "disagree": 0}, "on_each_pair's_order": {"agree": 0, "disagree": 0, "too_close_to_tell": 1}, "mean_difference": -65.5, "mean_absolute_difference_as_percent_of_the_mean_size": 13.3, "mean_absolute_difference_in_changes_between_members_as_percent_of_their_mean_size": null}, "LDA against r²SCAN+rVV10": {"on_each_member's_sign": {"agree": 2, "disagree": 0}, "on_each_pair's_order": {"agree": 0, "disagree": 0, "too_close_to_tell": 1}, "mean_difference": -31.1, "mean_absolute_difference_as_percent_of_the_mean_size": 6.3, "mean_absolute_difference_in_changes_between_members_as_percent_of_their_mean_size": null}, "one-shot HSE06 against r²SCAN+rVV10": {"on_each_member's_sign": {"agree": 2, "disagree": 0}, "on_each_pair's_order": {"agree": 0, "disagree": 0, "too_close_to_tell": 1}, "mean_difference": -49.3, "mean_absolute_difference_as_percent_of_the_mean_size": 10.0, "mean_absolute_difference_in_changes_between_members_as_percent_of_their_mean_size": null}, "HSE06 against r²SCAN+rVV10": {"on_each_member's_sign": {"agree": 2, "disagree": 0}, "on_each_pair's_order": {"agree": 0, "disagree": 0, "too_close_to_tell": 1}, "mean_difference": -49.9, "mean_absolute_difference_as_percent_of_the_mean_size": 10.1, "mean_absolute_difference_in_changes_between_members_as_percent_of_their_mean_size": null}}}, {"quantity": "the film's gap, in eV", "methods_and_checks": ["Single points, in VASP unless another code is named, on r²SCAN+rVV10 structures that the learned potential PET-MAD searched, at 0 K with static nuclei. One-shot HSE06 is HSE06's energy and levels on r²SCAN+rVV10's orbitals, without self-consistency. The crystals' ionisation energies in HSE06, one-shot or self-consistent, against 9 from photoemission on oxides and GaN: 7% off on average (our mark is 10%), and 3 are too large in size; the changes between them are 71% off (mark 50%), and 24 of 27 go the right way. This missed our marks. A search with twice the effort, from another seed, found a lower form, by over 0.02 J/m², in 0 of 40 bare films that keep their phase. The largest gain was 0.00 J/m², or 0% of their mean surface energy. The records give the forms so found, but a film with no such start may have missed as much. One-shot gaps are wider than self-consistent ones by 10% in TiO2, 32% in CeO2, and within 5% of them in our other compounds that had both."], "members": [{"member": "at its crystal's own lattice", "note": "A film that we count as having left this phase is 0.12 J/m² lower in r²SCAN+rVV10. Any faces with which it leaves its phase are passed over, so its faces needn't be those that it has at other thicknesses.", "r²SCAN+rVV10": 4.19, "one-shot HSE06": 5.35, "HSE06": 5.25}, {"member": "with its lattice free", "note": "It isn't the lowest form, as even at the crystal's own lattice a film that we count as having left this phase lies 0.11 J/m² lower in r²SCAN+rVV10.", "r²SCAN+rVV10": 4.17, "one-shot HSE06": 5.34, "HSE06": 5.24}], "agreement": {"margin": 0.05, "all methods": {"on_each_member's_sign": {"agree": 2, "disagree": 0}, "on_each_pair's_order": {"agree": 0, "disagree": 0, "too_close_to_tell": 1}}, "one-shot HSE06 against r²SCAN+rVV10": {"on_each_member's_sign": {"agree": 2, "disagree": 0}, "on_each_pair's_order": {"agree": 0, "disagree": 0, "too_close_to_tell": 1}, "mean_difference": 1.16, "mean_absolute_difference_as_percent_of_the_mean_size": 27.9, "mean_absolute_difference_in_changes_between_members_as_percent_of_their_mean_size": null}, "HSE06 against r²SCAN+rVV10": {"on_each_member's_sign": {"agree": 2, "disagree": 0}, "on_each_pair's_order": {"agree": 0, "disagree": 0, "too_close_to_tell": 1}, "mean_difference": 1.06, "mean_absolute_difference_as_percent_of_the_mean_size": 25.5, "mean_absolute_difference_in_changes_between_members_as_percent_of_their_mean_size": null}}}, {"quantity": "the crystal's ionisation energy through the film's faces, as their mean, in eV", "methods_and_checks": ["Single points, in VASP unless another code is named, on r²SCAN+rVV10 structures that the learned potential PET-MAD searched, at 0 K with static nuclei. One-shot HSE06 is HSE06's energy and levels on r²SCAN+rVV10's orbitals, without self-consistency. The crystals' ionisation energies in HSE06, one-shot or self-consistent, against 9 from photoemission on oxides and GaN: 7% off on average (our mark is 10%), and 3 are too large in size; the changes between them are 71% off (mark 50%), and 24 of 27 go the right way. This missed our marks. A search with twice the effort, from another seed, found a lower form, by over 0.02 J/m², in 0 of 40 bare films that keep their phase. The largest gain was 0.00 J/m², or 0% of their mean surface energy. The records give the forms so found, but a film with no such start may have missed as much. One-shot gaps are wider than self-consistent ones by 10% in TiO2, 32% in CeO2, and within 5% of them in our other compounds that had both."], "members": [{"member": "at its crystal's own lattice", "note": "A film that we count as having left this phase is 0.12 J/m² lower in r²SCAN+rVV10. Any faces with which it leaves its phase are passed over, so its faces needn't be those that it has at other thicknesses.", "r²SCAN+rVV10": 7.68, "one-shot HSE06": 8.43, "HSE06": 8.43}, {"member": "with its lattice free", "note": "It isn't the lowest form, as even at the crystal's own lattice a film that we count as having left this phase lies 0.11 J/m² lower in r²SCAN+rVV10.", "r²SCAN+rVV10": 7.74, "one-shot HSE06": 8.49, "HSE06": 8.49}], "agreement": {"margin": 0.05, "all methods": {"on_each_member's_sign": {"agree": 2, "disagree": 0}, "on_each_pair's_order": {"agree": 1, "disagree": 0}}, "one-shot HSE06 against r²SCAN+rVV10": {"on_each_member's_sign": {"agree": 2, "disagree": 0}, "on_each_pair's_order": {"agree": 1, "disagree": 0}, "mean_difference": 0.75, "mean_absolute_difference_as_percent_of_the_mean_size": 9.7, "mean_absolute_difference_in_changes_between_members_as_percent_of_their_mean_size": 0.0}, "HSE06 against r²SCAN+rVV10": {"on_each_member's_sign": {"agree": 2, "disagree": 0}, "on_each_pair's_order": {"agree": 1, "disagree": 0}, "mean_difference": 0.75, "mean_absolute_difference_as_percent_of_the_mean_size": 9.7, "mean_absolute_difference_in_changes_between_members_as_percent_of_their_mean_size": 0.0}}}, {"quantity": "the polar shift in the film's middle, as a percentage of the crystal's", "methods_and_checks": ["Single points, in VASP unless another code is named, on r²SCAN+rVV10 structures that the learned potential PET-MAD searched, at 0 K with static nuclei. One-shot HSE06 is HSE06's energy and levels on r²SCAN+rVV10's orbitals, without self-consistency. It hasn't been checked against measurements. A search with twice the effort, from another seed, found a lower form, by over 0.02 J/m², in 0 of 40 bare films that keep their phase. The largest gain was 0.00 J/m², or 0% of their mean surface energy. The records give the forms so found, but a film with no such start may have missed as much."], "members": [{"member": "at its crystal's own lattice", "note": "A film that we count as having left this phase is 0.12 J/m² lower in r²SCAN+rVV10. Any faces with which it leaves its phase are passed over, so its faces needn't be those that it has at other thicknesses.", "r²SCAN+rVV10": 102.0}, {"member": "with its lattice free", "note": "It isn't the lowest form, as even at the crystal's own lattice a film that we count as having left this phase lies 0.11 J/m² lower in r²SCAN+rVV10.", "r²SCAN+rVV10": 101.0}]}]}